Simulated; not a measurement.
{"formula": "La2IrPtIn4", "space_group": "Amm2", "property": "orbital make-up of the electronic states", "method": {"name": "r²SCAN, with Löwdin's projections of the states", "program": "our DFT code", "known_error": "In our tests on 61 crystals, our DFT code and VASP agreed within 0.05 eV on a centre and 1 point on a share nine times in ten, but another choice of orbitals often changes a share by 10 to 60% of itself, and typically moves a centre by 0.1 eV, or by 0.3 for an early metal's d and 0.7 for a metal's p."}, "notes": ["Our DFT code projects the states on free atoms' orbitals, made orthogonal by Löwdin's method, and our own script averages over energy, so counts and shares are approximate.", "A shell's centre is the mean energy of the middle 80% of its filled states, over all its element's atoms, and its marks are the means around their 10% and 90% points. Its count includes its share of the bonds, so a formally empty shell has one too.", "Energies are from the Fermi level, and states are counted down to −12 eV, or −17 for La 5d, In 5s and In 5p. A shell may have gaps between its marks, so its centre is a mean and needn't be a level. Weight in a distant band can pull a mark far out, and the centre too.", "Densities of states are of both spins, and are converged to about 5%, except beside narrow peaks and in dips. Those at the Fermi level are averaged over about 0.1 eV, so beside a steep edge they take in its tail.", "The rest of the states lies in shells that aren't named, such as most elements' outer s, or in no orbital, as between the atoms. Most metals' empty p shells aren't projected on, so their neighbours' counts and shares take in part of that weight.", "The d shell of La is wide enough to take in part of the neighbours' states, so its weight in the filled states and at the Fermi level can be too high.", "The f shell of La is empty in the free atom, so its count is mixed in from other states, and its weight in the filled states and at the Fermi level depends much on the projection.", "These states are calculated without spin–orbit coupling, which would split In 5p, Ir 5d and Pt 5d."], "structure": {"cell": {"a": 7.877, "b": 4.534, "c": 10.57}, "sites": [["La", "2a", 0, 0, 0], ["La", "2b", 0.5, 0, 0.1378], ["Ir", "2a", 0, 0, 0.2776], ["Pt", "2b", 0.5, 0, 0.8526], ["In", "4c", 0.1965, 0, 0.7138], ["In", "4c", 0.3, 0, 0.4222]], "relaxed_in": "r²SCAN", "starting_structure": "a calculated one from the Open Quantum Materials Database"}, "values": {"filled_shells": {"La 5d": {"electrons_per_atom": 2.1, "centre_eV": -2.69, "lower_mark_eV": -6.4, "upper_mark_eV": -0.3}, "La 4f": {"electrons_per_atom": 0.2, "centre_eV": -1.85, "lower_mark_eV": -4.1, "upper_mark_eV": -0.3}, "Ir 5d": {"electrons_per_atom": 8.1, "centre_eV": -2.44, "lower_mark_eV": -3.9, "upper_mark_eV": -1.2}, "Pt 5d": {"electrons_per_atom": 8.9, "centre_eV": -3.51, "lower_mark_eV": -4.7, "upper_mark_eV": -2.2}, "In 5s": {"electrons_per_atom": 1.1, "centre_eV": -6.02, "lower_mark_eV": -8.1, "upper_mark_eV": -2.1}, "In 5p": {"electrons_per_atom": 2.0, "centre_eV": -2.93, "lower_mark_eV": -6.5, "upper_mark_eV": -0.5}}, "states_at_the_fermi_level_per_eV_per_atom": 0.6, "mean_states_per_eV_per_atom_in_ranges_from_the_fermi_level": {"−1.5 to 0 eV": 0.5, "−0.3 to 0 eV": 0.55, "0 to 0.3 eV": 0.69, "0 to 1.5 eV": 0.55}, "shares_at_the_fermi_level_percent": {"La 5d": 37, "In 5p": 35, "Ir 5d": 7, "In 5s": 5, "La 4f": 3, "Pt 5d": 3, "the rest": 9}, "states_at_the_fermi_level_per_eV_per_atom_of_its_element": {"La 5d": 0.88, "La 4f": 0.08, "Ir 5d": 0.35, "Pt 5d": 0.15, "In 5s": 0.065, "In 5p": 0.43}}, "ground_state": {"method": "r²SCAN", "program": "our DFT code", "energy_above_hull_meV_per_atom": 10, "magnetic_order": "none"}, "notes_on_the_results": {"notes": ["Within 1.5 eV of the Fermi level the density of states, per eV and atom and averaged over about 0.1 eV, is highest (1.02) at the upper end of that range. Within 1.5 eV of the Fermi level it is lowest (0.24) at +0.80 eV."]}, "run_times": {"this_property": ["Our DFT code, r²SCAN single point with density of states (8 atoms, 405 k-points, 2,304-point k-mesh for the density of states): 50 s on 16 vCPUs (AMD EPYC)."]}}